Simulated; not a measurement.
{"formula": "Sc5Ag", "space_group": "Cm", "property": "relaxed structure and formation energy", "method": {"name": "r²SCAN", "program": "dft", "known_error": "On alloys and other crystals with few anions or none in our tests, it missed measured formation enthalpies by 0.05 eV per atom and volumes by 1.5% on average. Its competing phases and elements may have used any of our builds. Put on one zero, their energies agreed within 0.13 meV per atom in nine of ten, but about one magnetic run in fifty ended in another state."}, "notes": ["A learned potential took the relaxation's first steps, and DFT finished it. No distortion of lower symmetry was looked for, except any that an order of spins or orbitals brings, so the crystal may be unstable against one.", "The hull is built from a list of measured and predicted phases of these elements, in the same method. Most of those were relaxed by a learned potential and then loosely by DFT, which in a few left the potential's cell as it was.", "In our tests the cohesive energies of 22 transition metals missed by 0.4 eV per atom on average, and a compound carries its elements' errors in proportion.", "The states at the Fermi level are averaged over about 0.1 eV.", "A label such as Sc1 counts that element's sites, in the structure's order.", "The formation energy is relative to hcp Sc (ferromagnetic in r²SCAN, unlike the real metal; the moments lower that metal by about 40 meV per Sc atom) and fcc Ag."], "caution": "Some of these results are doubtful; see the notes after them.", "values": {"formation_energy_eV_per_atom": -0.035, "energy_above_hull_meV_per_atom": 62, "cohesive_energy_eV_per_atom": 3.87, "band_gap_eV": 0.0, "states_at_fermi_level_per_eV_per_atom": 0.7, "unenhanced_sommerfeld_coefficient_mJ_per_K2_per_mol_of_atoms": 1.65, "density_g_per_cm3": 3.96, "volume_Å3_per_atom": 23.24, "magnetic_order": "antiferromagnetic", "kind_of_order_is_decided_in_this_method": true, "net_moment_μB_per_formula_unit": 0.0, "dimensions_of_bonding": 3, "is_polar": true, "nearest_neighbours_Å": {"Sc–Ag": 2.87, "Sc–Sc": 3.11}, "neighbours": {"Sc1": "2 Ag at 2.87 Å and 10 Sc at 3.11 to 3.45 Å", "Sc2": "2 Ag at 3.01 Å and 11 Sc at 3.27 to 3.53 Å", "Sc3": "2 Ag at 2.89 Å and 10 Sc at 3.11 to 3.45 Å", "Sc4": "2 Ag at 3.03 Å and 11 Sc at 3.28 to 3.45 Å", "Sc5": "12 Sc at 3.11 to 3.53 Å", "Ag": "8 Sc at 2.87 to 3.03 Å"}, "shortest_distances_of_other_pairs_Å": {"Ag–Ag": 3.45}, "lowest_mixture_of_other_formulas": [{"formula": "Sc2Ag", "space_group": "Fd-3m", "share_of_atoms": 0.5, "formation_energy_eV_per_atom": -0.195, "structure_is_from": "Alexandria"}, {"formula": "Sc", "share_of_atoms": 0.5}], "energy_above_that_mixture_meV_per_atom": 62}, "structure": {"cell": {"a": 11.297, "b": 3.451, "c": 7.673, "beta": 111.21}, "sites": [["Sc", "2a", 0, 0, 0], ["Sc", "2a", -0.0232, 0, 0.5446], ["Sc", "2a", 0.2923, 0, 0.7092], ["Sc", "2a", 0.319, 0, 0.1693], ["Sc", "2a", 0.6422, 0, 0.3507], ["Ag", "2a", 0.6463, 0, 0.8566]], "relaxed_in": "r²SCAN", "before_relaxation": {"source": "a calculated one from the Alexandria database", "space_group": "Cm", "cell": {"a": 11.368, "b": 3.345, "c": 7.588, "beta": 107.74}, "sites": [["Sc", "2a", 0, 0, 0], ["Sc", "2a", 0.0219, 0, 0.5986], ["Sc", "2a", 0.3103, 0, 0.674], ["Sc", "2a", 0.3423, 0, 0.2406], ["Sc", "2a", 0.6302, 0, 0.3434], ["Ag", "2a", 0.6961, 0, 0.9174]]}}, "notes_on_the_results": {"notes": ["The crystal's relaxation moved far from the starting structure.", "Another structure of this formula, one from Alexandria in space group P4/mmm, lies 11 meV per atom below the crystal. That structure has a formation energy of −0.047 eV per atom and 23.3 Å³ per atom, and is listed with 6 atoms in its primitive cell. On its own mesh of k-points, that structure's gap is zero in r²SCAN.", "DFT often gives a metal weak moments that the real one lacks, so this one's may not be real."]}, "run_times": {"relaxation_and_ground_state": ["The learned potential PET-MAD, first guess at the structure, which DFT may not use (6 atoms): 11 s on 4 vCPUs (Intel Xeon).", "r²SCAN single point, 2 runs (6 atoms): 21 s (60 k-points, spin-polarised) and 28 s (400 k-points, light settings) on 4 vCPUs (Intel Xeon).", "r²SCAN single point, 48 runs (spin-polarised): from 13 s (6 atoms, 432 k-points, light settings) to 3.5 min (12 atoms, 200 k-points, light settings) on 16 vCPUs, summing to 49 min.", "r²SCAN relaxation, 4 runs (spin-polarised): from 35 s (12 atoms, 144 k-points, 7 steps) to 74 s (6 atoms, 288 k-points, 7 steps) on 16 vCPUs, summing to 3.3 min.", "r²SCAN single point, 3 runs (spin-polarised, light settings): from 85 s to 3.5 min (both of those: 6 atoms, 400 k-points) on 16 vCPUs, summing to 7.4 min.", "r²SCAN single point with band energies (12 atoms, 432 k-points, bands at 236 k-points, spin-polarised): 3.2 min on 16 vCPUs (Intel Xeon).", "Together these used 17 vCPU-hours."]}}